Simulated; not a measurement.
{"formula": "YHfF7", "space_group": "P2_1", "property": "orbital make-up of the electronic states", "method": {"name": "r²SCAN, with Löwdin's projections of the states", "program": "our DFT code", "known_error": "In our tests on 61 crystals, our DFT code and VASP agreed within 0.05 eV on a centre and 1 point on a share nine times in ten, but another choice of orbitals often changes a share by 10 to 60% of itself, and typically moves a centre by 0.1 eV, or by 0.3 for an early metal's d and 0.7 for a metal's p."}, "notes": ["Our DFT code projects the states on free atoms' orbitals, made orthogonal by Löwdin's method, and our own script averages over energy, so counts and shares are approximate.", "A shell's centre is the mean energy of the middle 80% of its filled states, over all its element's atoms, and its marks are the means around their 10% and 90% points. Its count includes its share of the bonds, so a formally empty shell has one too.", "What a shell has below the lowest energy that is counted, as in the 2s bands of N, O and F, is left out, so its count can be short.", "Energies are from the valence-band top, and states are counted down to −12 eV. A shell may have gaps between its marks, so its centre is a mean and needn't be a level. Weight in a distant band can pull a mark far out, and the centre too.", "The shares of the highest filled and the lowest empty state are means over any states that are degenerate with them. Those within 0.3 eV can differ, since a flatter band nearby can outweigh that state.", "The rest of the states lies in shells that aren't named, such as most elements' outer s, or in no orbital, as between the atoms. Most metals' empty p shells aren't projected on, so their neighbours' counts and shares take in part of that weight.", "The d shell of Y is wide enough to take in part of the neighbours' states, so its weight in the filled states can be too high.", "These states are calculated without spin–orbit coupling, which would split Hf 5d.", "The remaining notes are on the crystal's structure and ground state.", "The gap of a halide in r²SCAN is typically 25 to 35% too narrow, by our tests."], "values": {"filled_shells": {"Y 4d": {"electrons_per_atom": 0.9, "centre_eV": -2.41, "lower_mark_eV": -3.5, "upper_mark_eV": -1.1}, "Hf 5d": {"electrons_per_atom": 1.4, "centre_eV": -2.81, "lower_mark_eV": -3.6, "upper_mark_eV": -1.7}, "F 2p": {"electrons_per_atom": 5.6, "centre_eV": -1.68, "lower_mark_eV": -3.3, "upper_mark_eV": -0.5}}, "shares_within_0.3_eV_of_the_valence_band_top_percent": {"F 2p": 98, "Y 4d": 1, "the rest": 1}, "shares_within_0.3_eV_of_the_conduction_band_bottom_percent": {"Hf 5d": 69, "Y 4d": 18, "F 2p": 9, "the rest": 3}, "shares_of_the_highest_filled_state_percent": {"F 2p": 99}, "shares_of_the_lowest_empty_state_percent": {"Hf 5d": 63, "Y 4d": 30, "F 2p": 5, "the rest": 2}}, "structure": {"cell": {"a": 6.021, "b": 5.748, "c": 8.196, "beta": 103.04}, "sites": [["Y", "2a", 0.153, 0, 0.1872], ["Hf", "2a", 0.3154, 0.9922, 0.7256], ["F", "2a", 0.04, 0.2955, 0.0186], ["F", "2a", 0.0686, 0.2299, 0.7086], ["F", "2a", 0.0999, 0.7222, 0.7089], ["F", "2a", 0.2662, -0.0019, 0.4767], ["F", "2a", 0.3629, 0.9898, 0.9748], ["F", "2a", 0.4395, 0.2535, 0.2655], ["F", "2a", 0.4337, 0.729, 0.2546]], "relaxed_in": "r²SCAN", "starting_structure": "a calculated one from the Materials Project"}, "ground_state": {"method": "r²SCAN", "program": "our DFT code", "energy_above_hull_meV_per_atom": 14, "magnetic_order": "none"}, "run_times": {"this_property": ["Our DFT code, r²SCAN single point with density of states (18 atoms, 100 k-points, 700-point k-mesh for the density of states): 78 s on 16 vCPUs (AMD EPYC)."]}}